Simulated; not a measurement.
{"formula": "Cs2HgSe2", "space_group": "Pbam", "property": "band gap", "method": {"name": "HSE06, without phonons or spin–orbit coupling, but for the values that name the coupling", "program": "dft", "known_error": "In our tests on 150 semiconductors to which it gave 1 to 4 eV, HSE06 missed the measured gap by 0.3 eV on average, and was up to about 1 eV too narrow in ionic ones."}, "notes": ["HSE06's band edges were sought on its k-mesh, at points where the ground state's bands lie at or near their edges, and where its own levels pointed to a narrower gap. So a place that symmetry doesn't fix is usually taken from those bands, and is only rough.", "The change that spin–orbit coupling makes to the gap is from HSE06 made self-consistent with it.", "In our tests on 16 gaps under 4 eV, HSE06 with the coupling was 0.2 eV narrower than measured on average, and it can be 1 eV narrower in an ionic crystal.", "Coordinates of k are in the reciprocal axes of the conventional cell."], "structure": {"cell": {"a": 8.221, "b": 10.265, "c": 4.734}, "sites": [["Cs", "4g", 0.1057, 0.3314, 0], ["Hg", "2b", 0, 0, 0.5], ["Se", "4h", 0.2282, 0.5933, 0.5]], "relaxed_in": "r²SCAN+rVV10", "starting_structure": "a measured one from the Crystallography Open Database"}, "values": {"band_gap_eV": 2.85, "gap_type": "indirect", "valence_top_at": "near k = (0.33, 0, 0)", "conduction_bottom_at": "Γ", "least_direct_gap_eV": 2.89, "least_direct_gap_at": "Γ", "band_gap_with_spin_orbit_eV": 2.77, "least_direct_gap_with_spin_orbit_eV": 2.85}, "measured": ["The measured optical gap is 3 eV, at an unstated temperature, by diffuse reflectance, on a powder, taken here to be of the form with space group Pbam (Donsbach and Dehnen, Inorganic Chemistry Frontiers, 2017).", "A measured optical gap includes the effect of vibrations, which usually narrow it, by as much as 1 eV in the widest gaps. The exciton's binding lowers it too, and only some calculations include that. It can lie above a calculated one where the gap is indirect or forbidden, or where it is read from a Tauc plot, which depends on the kind of transition that is assumed.", "Measured: band gap 2.9 eV (powder, diffuse reflectance).", "Measured: optical gap 3.0 eV (at an unstated temperature, by diffuse reflectance, on a powder).", "Measured: optical gap 2.9 eV (powder, diffuse reflectance onset)."], "ground_state": {"method": "r²SCAN+rVV10", "program": "dft", "energy_above_hull_meV_per_atom": 0, "band_gap_eV": 2.26, "band_gap_with_spin_orbit_eV": 2.18, "magnetic_order": "none"}, "notes_on_the_results": {"notes": ["At their nearest, the two edges' k-points lie 0.25 Å⁻¹ apart."]}, "run_times": {"this_property": ["HSE06 single point with band energies, 2 runs (10 atoms): 15 s (8 k-points, bands at 2 k-points) and 46 s (45 k-points, bands at 10 k-points) on 16 vCPUs (AMD EPYC).", "HSE06+SOC single point with band energies (10 atoms, 8 k-points, bands at 2 k-points): 82 s on 16 vCPUs (AMD EPYC).", "Together these used 38 vCPU-minutes."]}}